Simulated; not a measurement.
{"formula": "Ca5AgO6", "space_group": "C2/m", "property": "surface energy and band edges", "of": {"face": "(1 1 1)", "termination": "Ca2O2, with CaAgO2 at 1.06 Å beneath it as cut"}, "method": {"name": "r²SCAN on a slab, with HSE06 for the band edges that are marked so", "program": "dft", "known_error": "Magnets with a gap are untested, and on ten faces of other crystals ionisation energies were on average 0.8 eV too low in r²SCAN and 0.4 eV off in HSE06, and up to 1.7 and 1.1 too low."}, "notes": ["The slab was started in the crystal's magnetic order, and no other was tried at the face.", "The band edges are the crystal's own, and leave out the face's states in the gap.", "The moments are sizes, for each element's outermost atoms, however deep those lie. Each is within a sphere whose radius is about 0.4 of its atom's shortest bond, so a change in that bond at the face changes the value by that alone.", "The cut breaks 19.3 Ca–O (2.32 to 2.40 Å) and 3.9 Ag–O (2.33 Å) bonds per nm², for the two new faces together.", "The slab's atoms weren't shaken in DFT, so any distortion that orders the orbitals at the face may have been missed. In our tests with a U on six faces whose ions have a choice of orbitals, shaking lowered two surface energies, by 12 and 23%.", "The slab is bare and stoichiometric. A learned potential (PET-OMat) chose its cut and starting positions, from which r²SCAN relaxed it, with its middle held. A reconstruction may have been missed.", "The remaining notes are on the crystal's structure and ground state.", "r²SCAN can choose the wrong magnetic order, or give one to a crystal that really has none."], "caution": "Some of these results are doubtful; see the notes after them.", "values": {"surface_energy_J_per_m2": 1.15, "ionisation_energy_eV": 3.66, "electron_affinity_eV": 3.04, "ionisation_energy_hse06_eV": 4.27, "electron_affinity_hse06_eV": 2.62, "gap_at_face_eV": 0.46, "empty_surface_states_below_conduction_bottom_eV": 0.16, "tensile_surface_stress_averaged_over_directions_N_per_m": 2.3, "outer_atoms_move_out_from_slab_middle_A": {"O": -0.03, "Ca": 0.02}, "moment_within_spheres_of_topmost_atoms_μB": {"Ag": 0.31}, "their_moment_within_spheres_in_the_crystal_μB": {"Ag": 0.37}}, "structure": {"cell": {"a": 5.944, "b": 9.978, "c": 5.945, "beta": 112.01}, "sites": [["Ag", "2a", 0, 0, 0], ["Ca", "2d", 0, 0.5, 0.5], ["Ca", "4g", 0, 0.3359, 0], ["Ca", "4h", 0, 0.1619, 0.5], ["O", "4i", 0.2662, 0, 0.7306], ["O", "8j", 0.2445, 0.1669, 0.2465]], "relaxed_in": "r²SCAN", "starting_structure": "a calculated one from the Alexandria database", "slab": {"atoms": 144, "thickness_A": 18.9, "surface_cell": {"a": 5.81, "b": 18.03, "gamma": 81.8}}}, "ground_state": {"method": "r²SCAN", "program": "dft", "energy_above_hull_meV_per_atom": 40, "magnetic_order": "antiferromagnetic"}, "notes_on_the_results": {"notes": ["The surface stress isn't converged with thickness: a thinner slab gives 2.6 N/m.", "The remaining notes are on the crystal's structure and ground state.", "Without a U, the gap in r²SCAN of a compound with moments on an open d shell can be several times too narrow."]}, "run_times": {"this_property": ["The learned potential PET-OMat, first guess at the structure, which DFT may not use (24 atoms): 9 s on 4 vCPUs (Intel Xeon).", "The learned potential PET-OMat, screening and relaxations of candidate slabs, 5 runs: from 9 s (at most 96 atoms) to 3.7 min (at most 96 atoms, 12 faces) on 16 vCPUs (Intel Xeon), summing to 7.0 min.", "r²SCAN relaxation in a fixed cell, 6 runs (spin-polarised, cell with vacuum): from 96 s (96 atoms, 8 k-points, 5 steps) to 7.4 min (192 atoms, 6 k-points, 5 steps) on 16 vCPUs (AMD EPYC), summing to 22 min.", "r²SCAN single point, 12 runs (spin-polarised): from 20 s (24 atoms, 90 k-points) to 4.9 min (192 atoms, 9 k-points, cell with vacuum) on 16 vCPUs (AMD EPYC), summing to 22 min.", "r²SCAN single point with band energies, 4 runs (spin-polarised): from 12 s (24 atoms, 75 k-points, bands at 1 k-point) to 8.9 min (192 atoms, 9 k-points, bands at 12 k-points, cell with vacuum) on 16 vCPUs (AMD EPYC), summing to 23 min.", "r²SCAN single point with band energies (24 atoms, 30 k-points, bands at 1 k-point, spin-polarised): 38 s on 4 vCPUs (AMD EPYC).", "HSE06 single point with band energies (24 atoms, 30 k-points, bands at 6 k-points, spin-polarised): 39 s on 16 vCPUs (AMD EPYC).", "HSE06 single point, 3 runs (spin-polarised, cell with vacuum): from 6.6 min (96 atoms, 3 k-points) to 15 min (120 atoms, 4 k-points) on 16 vCPUs (AMD EPYC), summing to 35 min.", "Together these used 29 vCPU-hours.", "These runs were for 3 cuts of its faces together."]}}